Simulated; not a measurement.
{"formula": "NaTbSi2O6", "space_group": "P2_1/c", "property": "orbital make-up of the electronic states", "method": {"name": "r²SCAN, with Löwdin's projections of the states", "program": "our DFT code", "known_error": "In our tests on 61 crystals, our DFT code and VASP agreed within 0.05 eV on a centre and 1 point on a share nine times in ten, but another choice of orbitals often changes a share by 10 to 60% of itself, and typically moves a centre by 0.1 eV, or by 0.3 for an early metal's d and 0.7 for a metal's p."}, "notes": ["Our DFT code projects the states on free atoms' orbitals, made orthogonal by Löwdin's method, and our own script averages over energy, so counts and shares are approximate.", "A shell's centre is the mean energy of the middle 80% of its filled states, over all its element's atoms, and its marks are the means around their 10% and 90% points. Its count includes its share of the bonds, so a formally empty shell has one too.", "What a shell has below the lowest energy that is counted, as in the 2s bands of N, O and F, is left out, so its count can be short.", "Energies are from the valence-band top, and states are counted down to −12 eV. A shell may have gaps between its marks, so its centre is a mean and needn't be a level. Weight in a distant band can pull a mark far out, and the centre too.", "The shares of the highest filled and the lowest empty state are means over any states that are degenerate with them. Those within 0.3 eV can differ, since a flatter band nearby can outweigh that state.", "The d shell of Tb is wide enough to take in part of the neighbours' states, so its weight in the filled states can be too high.", "The remaining notes are on the crystal's structure and ground state.", "Tb is calculated as trivalent, with its 4f electrons held in the core, so their moment and levels are left out. Its PAW file is pslibrary's, regenerated with an added f projector that was set by agreement with VASP.", "Tb's filled 4f level can really lie above the anions' bands, and narrow the gap greatly.", "The gap in r²SCAN is usually too narrow, unless a real 4f level lies inside it."], "caution": "Some of these results are doubtful; see the notes after them.", "structure": {"cell": {"a": 5.42, "b": 13.767, "c": 7.614, "beta": 109.69}, "sites": [["Na", "4e", 0.1357, 0.2287, 0.0521], ["Tb", "4e", 0.0189, 0.5073, 0.7523], ["Si", "4e", 0.4187, 0.6374, 0.0669], ["Si", "4e", 0.4286, 0.6412, 0.6429], ["O", "4e", 0.2015, 0.5615, 0.0802], ["O", "4e", 0.2121, 0.5673, 0.5157], ["O", "4e", 0.268, 0.136, 0.8337], ["O", "4e", 0.2856, 0.1239, 0.3027], ["O", "4e", 0.3147, 0.7482, 0.0813], ["O", "4e", 0.3868, 0.6229, 0.8451]], "relaxed_in": "r²SCAN", "starting_structure": "a calculated one from the Materials Project"}, "values": {"filled_shells": {"Tb 5d": {"electrons_per_atom": 1.2, "centre_eV": -2.42, "lower_mark_eV": -4.3, "upper_mark_eV": -0.8}, "Si 3p": {"electrons_per_atom": 0.9, "centre_eV": -3.92, "lower_mark_eV": -6.9, "upper_mark_eV": -1.4}, "O 2p": {"electrons_per_atom": 5.1, "centre_eV": -2.1, "lower_mark_eV": -5.4, "upper_mark_eV": -0.4}}, "shares_within_0.3_eV_of_the_valence_band_top_percent": {"O 2p": 97, "Tb 5d": 1, "Si 3p": 1, "the rest": 2}, "shares_within_0.3_eV_of_the_conduction_band_bottom_percent": {"O 2p": 3, "Si 3p": 2, "the rest": 95}, "shares_of_the_highest_filled_state_percent": {"O 2p": 98, "Tb 5d": 1, "the rest": 1}, "shares_of_the_lowest_empty_state_percent": {"O 2p": 1, "Si 3p": 1, "the rest": 97}}, "ground_state": {"method": "r²SCAN", "program": "our DFT code", "energy_above_hull_meV_per_atom": 0, "magnetic_order_without_4f_moments": "none"}, "notes_on_the_results": {"notes": ["The rest of the states lies in shells that aren't named, such as most elements' outer s, or in no orbital, as between the atoms. At the conduction-band bottom it is so large that the named shells are a poor description. Most metals' empty p shells aren't projected on, so their neighbours' counts and shares take in part of that weight."]}, "run_times": {"this_property": ["Our DFT code, r²SCAN single point with density of states (40 atoms, 60 k-points, 352-point k-mesh for the density of states): 1.8 min on 16 vCPUs (AMD EPYC)."]}}